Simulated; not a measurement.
{"formula": "MgIn2SnO6", "space_group": "R3", "property": "Seebeck coefficient against doping and temperature", "of": {"carriers": "holes"}, "method": {"name": "Boltzmann equation at a constant relaxation time, on r²SCAN's bands with spin–orbit coupling", "program": "The DFT code and BoltzTraP2 26.3.1", "known_error": "In our only tests with gaps over 1 eV in r²SCAN, on three oxides and TiCoSb, whose gaps reach 2.2 eV, it fell short of all 14 measured coefficients, typically by a third."}, "notes": ["BoltzTraP2 interpolated the bands from 206 k-points that symmetry leaves distinct, and misses further points near the edges by about 1 meV.", "Each mass is that of one parabolic band with as many holes and the same conductivity or Seebeck coefficient.", "The values without an axis are for grains of all orientations side by side.", "While one sign of carrier conducts, the coefficient depends on how the relaxation time changes with energy, and not on its length. The second set of values has scattering in proportion to the density of states, which in doped crystals missed measurements by more, nearly always falling short, and sometimes had the wrong sign.", "Doping only moves the Fermi level in the static crystal's bands, which is crude at 10²¹ per cm³. Phonon drag and polarons are left out, and whether the crystal can be so doped or so heated isn't calculated.", "The remaining notes are on the crystal's structure and ground state.", "The gap in r²SCAN is typically 20 to 30% too narrow, by our tests."], "caution": "Some of these results are doubtful; see the notes after them.", "structure": {"cell": {"a": 5.382, "c": 14.298}, "sites": [["Mg", "3a", 0, 0, 0], ["In", "3a", 0, 0, 0.2148], ["In", "3a", 0, 0, 0.7151], ["Sn", "3a", 0, 0, 0.5041], ["O", "9b", 0.0169, 0.7134, 0.6021], ["O", "9b", 0.0214, 0.3772, 0.7702]], "relaxed_in": "r²SCAN", "starting_structure": "a calculated one from the Alexandria database"}, "values": {"net_doping_per_cm3": [1e+18, 1e+19, 1e+20, 1e+21], "seebeck_coefficient_microvolt_per_K": {"300 K": [760, 561, 363, 170], "600 K": [826, 628, 430, 233], "900 K": [865, 666, 468, 270]}, "seebeck_coefficient_with_scattering_by_density_of_states_microvolt_per_K": {"300 K": [716, 518, 322, 139], "600 K": [790, 592, 394, 197], "900 K": [831, 633, 435, 237]}, "seebeck_coefficient_by_axis_microvolt_per_K": {"a": {"300 K": [752, 554, 356, 163], "600 K": [821, 623, 425, 228], "900 K": [862, 664, 465, 268]}, "c": {"300 K": [773, 575, 376, 181], "600 K": [834, 636, 438, 240], "900 K": [869, 671, 472, 274]}}, "conductivity_over_relaxation_time_1e18_per_ohm_m_s": {"300 K": [0.0091, 0.091, 0.9, 8.2], "600 K": [0.0062, 0.062, 0.61, 5.8], "900 K": [0.0044, 0.044, 0.44, 4.2]}, "conductivity_over_relaxation_time_by_axis_1e18_per_ohm_m_s": {"a": {"300 K": [0.0088, 0.088, 0.87, 7.7], "600 K": [0.0057, 0.057, 0.57, 5.3], "900 K": [0.004, 0.04, 0.4, 3.8]}, "c": {"300 K": [0.0095, 0.095, 0.95, 9.0], "600 K": [0.0071, 0.071, 0.71, 6.7], "900 K": [0.0052, 0.052, 0.52, 5.0]}}, "fermi_level_below_the_valence_band_top_eV": {"300 K": [-0.17, -0.11, -0.05, 0.02], "600 K": [-0.4, -0.28, -0.16, -0.03], "900 K": [-0.65, -0.47, -0.29, -0.11]}, "conductivity_mass_in_electron_masses": {"300 K": [3.1, 3.1, 3.1, 3.4], "600 K": [4.6, 4.6, 4.6, 4.9], "900 K": [6.4, 6.4, 6.4, 6.7]}, "seebeck_mass_in_electron_masses": {"300 K": [7.9, 7.9, 7.8, 7.4], "600 K": [6.6, 6.6, 6.6, 6.4], "900 K": [5.9, 5.9, 5.9, 5.8]}, "highest_power_factor_over_relaxation_time_1e10_W_per_m_K2_s": {"300 K": 24, "600 K": 31, "900 K": 31}, "doping_at_that_power_factor_per_cm3": {"300 K": 9e+20, "600 K": 1e+21, "900 K": 1e+21}, "seebeck_coefficient_at_that_power_factor_microvolt_per_K": {"300 K": 179, "600 K": 233, "900 K": 270}, "gap_of_these_bands_eV": 2.5}, "ground_state": {"method": "r²SCAN", "program": "dft", "energy_above_hull_meV_per_atom": 19, "magnetic_order": "none"}, "notes_on_the_results": {"notes": ["The bands have a gap of 2.50 eV, against a gap of 2.50 eV without spin–orbit coupling.", "Within 0.3 eV of their top, the valence bands have maxima at a point near k = (0.31, −0.13, 0.15) (6 valleys), at the zone-boundary point k = (0, 0.5, 1) (3 valleys, 0.11 eV lower), at the zone-boundary point k = (0, 0, 1.5) (one valley, in one spin–orbit branch, 0.17 eV lower) and at a point near k = (0.01, 0.2, 0.09) (6 valleys, in one spin–orbit branch, 0.29 eV lower). Here k is in the reciprocal axes of the conventional cell. Valleys with a barrier of under 15 meV between them count as one. Where the coupling parts the spins, a valley that is named for a point may lie beside it.", "The highest power factor is sought among the dopings of 10¹⁷ to 10²¹ per cm³ that give the coefficient the carriers' own sign, and leave the Fermi level within 0.5 eV of the gap. At 600 and 900 K it is still rising at one of those limits."]}, "run_times": {"this_property": ["r²SCAN+SOC single point with band energies, 3 runs (10 atoms, 98 k-points): from 15 s (bands at 60 k-points) to 28 s (bands at 150 k-points) on 16 vCPUs (Intel Xeon), summing to 58 s.", "BoltzTraP2, band interpolation and Boltzmann transport (10 atoms, 20 bands, 206 irreducible k-points): 15 s on 4 vCPUs (AMD EPYC).", "BoltzTraP2, band interpolation and search for valleys (10 atoms, 20 bands, 206 irreducible k-points): 5 s on 4 vCPUs (AMD EPYC).", "Together these used 17 vCPU-minutes."]}}